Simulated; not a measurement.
{"material": "amorphous Hf₀.₆Ti₀.₄O₁.₄₅N₀.₃₆ on monolayer MoS₂", "family": "amorphous insulators on monolayer channels", "design": {"channel": "MoS2", "host": "Hf", "guest": "Ti", "share": 0.4, "nitrogen": 0.2}, "what": "one periodic stack of amorphous Hf₀.₆Ti₀.₄O₁.₄₅N₀.₃₆ and monolayer MoS₂, with two interfaces", "formula": "Hf24Mo12Ti16H8N16O60S24", "method": "A stack is periodic, with one perfect trigonal prismatic sheet of 12 formula units between the two faces of a film of the insulator. The film was melted and quenched alone by the learned potential PET-MAD, with every mass set to 25 u, and four hydrogens on each face, which extra anions balance (two H₂O in an oxide). Restraints kept it within 21 Å, the anions apart, and each hydrogen on an anion near its face. That potential, with D3's dispersion, laid the sheet on the film and set the stack's height. Then r²SCAN+rVV10 relaxed its atoms for up to about eight steps at Γ, and r²SCAN at one other k-point lined up the sheet and the film's middle by the potentials at their atoms. The insulator's edges are medians over 6 cells of the glass alone, which PET-MAD quenched and r²SCAN relaxed. They are from PBE0 with 1/ε∞ of exact exchange, in one snapshot of PET-MAD's zero-point and 300 K vibrations. The sheet is cut from the 2H crystal, as r²SCAN+rVV10 relaxes that. Its edges are the free sheet's in HSE06, each moved as spin–orbit coupling moves r²SCAN's. The code is our DFT code, but for the crystal, the spin–orbit shifts and the glass's ε∞, which are VASP's.", "check_against_measurements": {"summary": "This method failed its check, against 20 barriers for holes by photoemission on MoS₂ and WS₂ of one or more layers. A change of insulator was 1.31 eV off (root mean square), where 0.5 was allowed and predicting no change gives 1.28. The values were 1.0 eV off, and the worst, one each of TiO₂ and ZnO, 2.5 eV. Three changes of channel on silica were 0.95 eV off, against 0.57. Six conduction edges by internal photoemission were from 0.4 eV too low to 1.4 eV too high. These figures are from before hydrogen was tethered to the anions in the melt. The channel's gap, which the barrier for electrons subtracts, is unchecked, as are the density, the permittivity and the bonds.", "properties": {}}, "caveats": ["The barriers rest on the dipoles of the film's faces, which the potential and the assumed amount of hydrogen set, and the standard errors leave that out. The potential feels no long-range field, and nothing keeps a film unpolarised. So a stack's barriers are for the film's middle, between faces whose own can differ by 2 eV. An insulator that is grown on a sheet may meet it quite differently, and its screening of the sheet's gap isn't included.", "A stack has a gap if r²SCAN gives it over 0.3 eV at its one k-point. The others are averaged in, and the mean is unsound if they are the majority.", "By our own rule, a cell is partly crystallised if its cations' strongest Bragg peak is over half a perfect crystal's. Glassy ones have 0.15 to 0.4 of it, and some lie between.", "The hybrid's gaps of these glasses can miss those of real films by about 2 eV either way. Silica's is 9.9 eV against a measured 8.9 (Afanas'ev and Stesmans, 2000).", "The quick quench leaves defects in some films, such as molecules of water, or silicon with under four anions."], "against_photoemission": "This very pair wasn't compared. In the check's Hf₀.₆₄Al₀.₃₆O₁.₈₂ on multilayer MoS₂, the barrier for holes is 0.34 eV below one group's measured value. In the check's HfO₂ on multilayer MoS₂, the barrier for holes is 0.19 eV above the median of 2 series of measurements (whose values span 0.2 eV). Nitrogen moves the valence edge, and this design may miss by another amount.", "this_stack": {"electron_barrier_ev": 1.152, "hole_barrier_ev": 0.786, "r2scan_gap_at_one_k_point_ev": 2.049}, "mean_of_all_stacks": {"electron_barrier_ev": 1.142, "hole_barrier_ev": 0.796, "percent_with_a_gap": 100.0}, "partly_crystallised": false, "strongest_bragg_peak_of_the_cations": 0.227, "closest_pair_across_without_hydrogen": {"atoms": "S–O", "angstrom": 2.7}, "hydrogens_on_no_anion": 0, "oxygens_with_two_or_more_hydrogens": 0, "quench_ps": 14.4, "structure_from_learned_potential": {"lattice_angstrom": [[11.0, 0.0, 0.0], [-5.5, 9.526, 0.0], [0.0, 0.0, 23.141]], "sites_fractional": [["Mo", 0.1653, 0.6627, 0.0643], ["S", 0.8326, 0.3297, 0.997], ["S", 0.833, 0.3302, 0.1313], ["Mo", 0.3314, 0.9956, 0.0636], ["S", 0.9996, 0.6622, 0.9966], ["S", 0.9987, 0.6633, 0.1311], ["Mo", 0.1663, 0.163, 0.063], ["S", 0.8335, 0.8267, 0.996], ["S", 0.8336, 0.83, 0.1304], ["Mo", 0.3335, 0.4968, 0.0641], ["S", 0.9988, 0.1634, 0.996], ["S", 0.9986, 0.1615, 0.1298], ["Mo", 0.4988, 0.8283, 0.065], ["S", 0.1657, 0.4966, 0.9972], ["S", 0.166, 0.4962, 0.1313], ["Mo", 0.4993, 0.3316, 0.0629], ["S", 0.1661, 0.9957, 0.9961], ["S", 0.1652, 0.9965, 0.1306], ["Mo", 0.6665, 0.662, 0.0639], ["S", 0.3329, 0.3313, 0.9959], ["S", 0.3322, 0.3293, 0.1306], ["Mo", 0.8324, 0.995, 0.0629], ["S", 0.5011, 0.6641, 0.9976], ["S", 0.5003, 0.6621, 0.132], ["Mo", 0.6654, 0.1637, 0.0644], ["S", 0.3328, 0.8283, 0.9972], ["S", 0.3319, 0.83, 0.1316], ["Mo", 0.8324, 0.4968, 0.064], ["S", 0.4987, 0.1631, 0.9969], ["S", 0.4975, 0.1655, 0.1292], ["Mo", 0.9996, 0.8286, 0.0634], ["S", 0.6669, 0.4967, 0.9963], ["S", 0.6656, 0.4962, 0.131], ["Mo", 0.9992, 0.3296, 0.0639], ["S", 0.6633, 0.9961, 0.9982], ["S", 0.667, 0.9968, 0.1315], ["N", 0.2763, 0.6077, 0.3627], ["O", 0.1792, 0.9468, 0.7209], ["O", 0.462, 0.1684, 0.7032], ["Hf", 0.1411, 0.1941, 0.6707], ["Ti", 0.6816, 0.6771, 0.749], ["Hf", 0.9807, 0.0117, 0.561], ["Hf", 0.7266, 0.8231, 0.4617], ["O", 0.8153, 0.2895, 0.3416], ["O", 0.0108, 0.0027, 0.3469], ["Hf", 0.9476, 0.5955, 0.5881], ["O", 0.6994, 0.0643, 0.7736], ["O", 0.3213, 0.8803, 0.3488], ["O", 0.22, 0.1989, 0.7484], ["Ti", 0.0928, 0.8345, 0.4839], ["O", 0.6568, 0.1677, 0.8782], ["Ti", 0.8413, 0.4641, 0.3291], ["O", 0.0021, 0.8293, 0.5683], ["O", 0.4542, 0.1329, 0.5787], ["N", 0.4772, 0.2198, 0.3761], ["O", 0.5367, 0.7282, 0.2985], ["Hf", 0.8569, 0.2674, 0.6194], ["N", 0.2373, 0.7869, 0.4602], ["Ti", 0.3201, 0.7564, 0.6304], ["Ti", 0.8968, 0.6086, 0.7391], ["O", 0.9954, 0.4807, 0.6495], ["O", 0.7464, 0.7605, 0.3817], ["O", 0.9394, 0.2724, 0.4489], ["Hf", 0.3689, 0.0196, 0.417], ["O", 0.7305, 0.2945, 0.6743], ["N", 0.4565, 0.9338, 0.6692], ["Hf", 0.8487, 0.8508, 0.8478], ["O", 0.2249, 0.3975, 0.6455], ["N", 0.6399, 0.7273, 0.8173], ["Hf", 0.9184, 0.7925, 0.3422], ["N", 0.1181, 0.1934, 0.5096], ["N", 0.9628, 0.9837, 0.6638], ["Ti", 0.1349, 0.1705, 0.3085], ["O", 0.2209, 0.4541, 0.7872], ["O", 0.3654, 0.6061, 0.8814], ["Ti", 0.2152, 0.0476, 0.7928], ["Hf", 0.1487, 0.6933, 0.3744], ["Ti", 0.4126, 0.5365, 0.6642], ["O", 0.1968, 0.1836, 0.8498], ["O", 0.7874, 0.7158, 0.2696], ["Hf", 0.1625, 0.3884, 0.5527], ["Ti", 0.5708, 0.3853, 0.4169], ["Ti", 0.106, 0.2649, 0.8], ["O", 0.9958, 0.6591, 0.311], ["O", 0.3552, 0.4054, 0.552], ["O", 0.2081, 0.8336, 0.6227], ["O", 0.7409, 0.4831, 0.5928], ["O", 0.2418, 0.5012, 0.4737], ["Hf", 0.1134, 0.4802, 0.7165], ["O", 0.7533, 0.0663, 0.652], ["Hf", 0.596, 0.5915, 0.3175], ["Ti", 0.2862, 0.4647, 0.3988], ["O", 0.4209, 0.8261, 0.7915], ["Hf", 0.3506, 0.714, 0.4969], ["N", 0.8703, 0.7355, 0.7772], ["N", 0.5391, 0.0599, 0.4627], ["O", 0.7208, 0.3881, 0.2604], ["O", 0.9764, 0.4157, 0.5489], ["O", 0.4907, 0.4046, 0.6424], ["Hf", 0.7216, 0.1494, 0.4043], ["Hf", 0.4712, 0.8073, 0.3559], ["O", 0.4989, 0.4347, 0.2666], ["O", 0.2426, 0.6093, 0.5711], ["O", 0.5221, 0.1162, 0.2461], ["O", 0.6649, 0.6418, 0.5002], ["Hf", 0.6297, 0.8748, 0.6174], ["O", 0.0059, 0.2078, 0.6007], ["N", 0.3161, 0.6385, 0.6911], ["O", 0.0383, 0.7969, 0.4071], ["Hf", 0.84, 0.0283, 0.7213], ["O", 0.076, 0.9087, 0.8507], ["O", 0.9825, 0.5119, 0.4004], ["Ti", 0.0639, 0.8904, 0.6548], ["Hf", 0.5722, 0.4961, 0.5579], ["O", 0.7819, 0.9563, 0.8953], ["N", 0.5133, 0.3275, 0.4989], ["O", 0.7271, 0.1876, 0.5557], ["Hf", 0.497, 0.0068, 0.7549], ["Hf", 0.4178, 0.6482, 0.8011], ["O", 0.6964, 0.4927, 0.7332], ["O", 0.5195, 0.7756, 0.4406], ["N", 0.2355, 0.0264, 0.4778], ["O", 0.9235, 0.0233, 0.7996], ["O", 0.7972, 0.0207, 0.4238], ["N", 0.1637, 0.2789, 0.3752], ["O", 0.47, 0.4871, 0.3915], ["O", 0.6841, 0.8221, 0.7], ["Hf", 0.4851, 0.2511, 0.287], ["Ti", 0.5929, 0.1982, 0.516], ["Ti", 0.6054, 0.3492, 0.6803], ["N", 0.0061, 0.2484, 0.7247], ["Hf", 0.307, 0.1932, 0.5342], ["Hf", 0.0134, 0.1344, 0.4321], ["O", 0.7642, 0.9167, 0.5524], ["O", 0.0257, 0.5639, 0.7654], ["O", 0.4663, 0.8371, 0.5665], ["Ti", 0.9215, 0.4277, 0.4697], ["O", 0.9859, 0.2683, 0.853], ["N", 0.7185, 0.5069, 0.3636], ["O", 0.967, 0.6193, 0.503], ["O", 0.0383, 0.2162, 0.2579], ["O", 0.5975, 0.0093, 0.3491], ["O", 0.4808, 0.5455, 0.7368], ["O", 0.5446, 0.6548, 0.6111], ["O", 0.2767, 0.1557, 0.2778], ["O", 0.9447, 0.9301, 0.4755], ["O", 0.374, 0.0569, 0.8073], ["Ti", 0.3645, 0.037, 0.6433], ["O", 0.7317, 0.3322, 0.4553], ["O", 0.9405, 0.6927, 0.6662], ["Hf", 0.79, 0.1131, 0.8542], ["N", 0.2036, 0.0867, 0.6121], ["H", 0.9725, 0.2422, 0.273], ["H", 0.8047, 0.6767, 0.2354], ["H", 0.4658, 0.016, 0.2474], ["H", 0.7396, 0.3217, 0.2405], ["H", 0.0906, 0.8293, 0.8535], ["H", 0.2748, 0.5462, 0.8982], ["H", 0.5885, 0.1693, 0.9035], ["H", 0.1685, 0.1571, 0.8894]]}, "structure_after_r2scan": {"lattice_angstrom": [[11.0, 0.0, 0.0], [-5.5, 9.526, 0.0], [0.0, 0.0, 23.141]], "sites_fractional": [["Mo", 0.262, 0.789, 0.0606], ["S", 0.9297, 0.4567, 0.9911], ["S", 0.9288, 0.4557, 0.1262], ["Mo", 0.4294, 0.1226, 0.0597], ["S", 0.0971, 0.7899, 0.9926], ["S", 0.0942, 0.788, 0.1277], ["Mo", 0.2627, 0.2891, 0.0596], ["S", 0.931, 0.9554, 0.9928], ["S", 0.9289, 0.9571, 0.1273], ["Mo", 0.4274, 0.621, 0.0612], ["S", 0.0972, 0.29, 0.9916], ["S", 0.0955, 0.2892, 0.1265], ["Mo", 0.595, 0.955, 0.0597], ["S", 0.2629, 0.6238, 0.9932], ["S", 0.26, 0.6211, 0.1282], ["Mo", 0.5952, 0.4562, 0.0589], ["S", 0.2623, 0.1219, 0.9923], ["S", 0.2635, 0.1231, 0.1276], ["Mo", 0.7616, 0.7897, 0.0598], ["S", 0.4283, 0.4565, 0.9924], ["S", 0.429, 0.4542, 0.1276], ["Mo", 0.9294, 0.1229, 0.0588], ["S", 0.5906, 0.7847, 0.994], ["S", 0.5956, 0.7894, 0.1282], ["Mo", 0.7625, 0.2899, 0.0585], ["S", 0.4279, 0.9547, 0.9926], ["S", 0.4296, 0.9564, 0.1276], ["Mo", 0.929, 0.6226, 0.0589], ["S", 0.5946, 0.2891, 0.9915], ["S", 0.5965, 0.2906, 0.1263], ["Mo", 0.0963, 0.9559, 0.0604], ["S", 0.7625, 0.625, 0.9909], ["S", 0.7621, 0.6221, 0.1264], ["Mo", 0.0953, 0.4558, 0.0592], ["S", 0.7609, 0.1215, 0.9909], ["S", 0.7631, 0.1237, 0.1263], ["N", 0.2617, 0.5807, 0.3641], ["O", 0.1365, 0.9036, 0.7248], ["O", 0.4219, 0.1244, 0.7159], ["Hf", 0.0985, 0.1513, 0.6733], ["Ti", 0.6477, 0.6327, 0.7472], ["Hf", 0.9629, 0.9787, 0.5593], ["Hf", 0.7099, 0.7853, 0.4604], ["O", 0.7945, 0.2497, 0.3396], ["O", 0.9855, 0.987, 0.3473], ["Hf", 0.9362, 0.5653, 0.5867], ["O", 0.659, 0.016, 0.7721], ["O", 0.3027, 0.8453, 0.3528], ["O", 0.1695, 0.1514, 0.7524], ["Ti", 0.0658, 0.8019, 0.487], ["O", 0.5692, 0.0827, 0.8551], ["Ti", 0.8226, 0.4224, 0.327], ["O", 0.9774, 0.7944, 0.5685], ["O", 0.4265, 0.0874, 0.5849], ["N", 0.4064, 0.172, 0.382], ["O", 0.532, 0.7026, 0.3063], ["Hf", 0.8241, 0.2285, 0.6178], ["N", 0.2103, 0.7442, 0.4649], ["Ti", 0.302, 0.7307, 0.637], ["Ti", 0.8691, 0.5735, 0.739], ["O", 0.962, 0.4361, 0.6496], ["O", 0.7467, 0.7068, 0.386], ["O", 0.9086, 0.2357, 0.4495], ["Hf", 0.3264, 0.9762, 0.4209], ["O", 0.6877, 0.2548, 0.668], ["N", 0.4144, 0.8959, 0.6808], ["Hf", 0.8053, 0.8049, 0.8467], ["O", 0.1874, 0.3564, 0.6503], ["N", 0.6025, 0.6824, 0.8144], ["Hf", 0.9194, 0.7805, 0.3417], ["N", 0.1024, 0.1634, 0.5087], ["N", 0.9233, 0.9418, 0.6625], ["Ti", 0.1001, 0.152, 0.3064], ["O", 0.1781, 0.4079, 0.7885], ["O", 0.341, 0.5455, 0.8781], ["Ti", 0.1596, 0.9984, 0.7975], ["Hf", 0.129, 0.659, 0.379], ["Ti", 0.3784, 0.4956, 0.6616], ["O", 0.1421, 0.1373, 0.8534], ["O", 0.7788, 0.6843, 0.2722], ["Hf", 0.1394, 0.3551, 0.5539], ["Ti", 0.5305, 0.3355, 0.4177], ["Ti", 0.0569, 0.2205, 0.8012], ["O", 0.9762, 0.6339, 0.3189], ["O", 0.3316, 0.3713, 0.5629], ["O", 0.1778, 0.7926, 0.6254], ["O", 0.735, 0.4626, 0.5837], ["O", 0.2321, 0.4705, 0.4768], ["Hf", 0.082, 0.4392, 0.7159], ["O", 0.7164, 0.0244, 0.6486], ["Hf", 0.5866, 0.5596, 0.3184], ["Ti", 0.2702, 0.4385, 0.4003], ["O", 0.38, 0.7795, 0.7984], ["Hf", 0.3326, 0.6822, 0.501], ["N", 0.8397, 0.7064, 0.7731], ["N", 0.5078, 0.0208, 0.4598], ["O", 0.7997, 0.4144, 0.2476], ["O", 0.9572, 0.3868, 0.5477], ["O", 0.4797, 0.3623, 0.6433], ["Hf", 0.6969, 0.1117, 0.4044], ["Hf", 0.4561, 0.7814, 0.3589], ["O", 0.483, 0.4124, 0.2631], ["O", 0.2268, 0.5751, 0.5753], ["O", 0.5366, 0.1391, 0.2547], ["O", 0.6333, 0.6044, 0.5], ["Hf", 0.616, 0.8302, 0.6133], ["O", 0.9764, 0.1702, 0.5992], ["N", 0.2926, 0.5996, 0.6952], ["O", 0.0582, 0.8065, 0.4039], ["Hf", 0.7945, 0.986, 0.7208], ["O", 0.0242, 0.8612, 0.8572], ["O", 0.9559, 0.4741, 0.4011], ["Ti", 0.0272, 0.8502, 0.6577], ["Hf", 0.5575, 0.4611, 0.5597], ["O", 0.7363, 0.9067, 0.8966], ["N", 0.4873, 0.2873, 0.5037], ["O", 0.7081, 0.1583, 0.5498], ["Hf", 0.4524, 0.9674, 0.7701], ["Hf", 0.381, 0.6019, 0.7973], ["O", 0.6714, 0.4536, 0.7398], ["O", 0.5038, 0.746, 0.4427], ["N", 0.2132, 0.9839, 0.4919], ["O", 0.8747, 0.9822, 0.8016], ["O", 0.7725, 0.9809, 0.4216], ["N", 0.1372, 0.2575, 0.3745], ["O", 0.4513, 0.4565, 0.3916], ["O", 0.6509, 0.7788, 0.6986], ["Hf", 0.447, 0.2301, 0.2945], ["Ti", 0.5571, 0.1516, 0.5175], ["Ti", 0.5646, 0.2998, 0.6915], ["N", 0.9625, 0.2058, 0.7248], ["Hf", 0.286, 0.1603, 0.5422], ["Hf", 0.9914, 0.1083, 0.4316], ["O", 0.7464, 0.8793, 0.548], ["O", 0.9971, 0.5278, 0.7644], ["O", 0.4475, 0.8075, 0.5726], ["Ti", 0.8871, 0.3917, 0.4703], ["O", 0.9323, 0.2243, 0.8534], ["N", 0.6523, 0.4105, 0.3512], ["O", 0.9424, 0.5865, 0.5], ["O", 0.9911, 0.1853, 0.257], ["O", 0.5816, 0.9836, 0.3435], ["O", 0.4455, 0.4961, 0.734], ["O", 0.5231, 0.613, 0.6109], ["O", 0.2422, 0.1376, 0.2756], ["O", 0.9293, 0.898, 0.4737], ["O", 0.3115, 0.0034, 0.8181], ["Ti", 0.3312, 0.9986, 0.6509], ["O", 0.6975, 0.2923, 0.4524], ["O", 0.9117, 0.6511, 0.6656], ["Hf", 0.7444, 0.0605, 0.8539], ["N", 0.1738, 0.0504, 0.6179], ["H", 0.921, 0.2056, 0.2723], ["H", 0.7993, 0.6336, 0.2432], ["H", 0.5602, 0.0779, 0.277], ["H", 0.7311, 0.3196, 0.2353], ["H", 0.0514, 0.7923, 0.8662], ["H", 0.2492, 0.476, 0.8912], ["H", 0.5097, 0.0874, 0.8844], ["H", 0.1126, 0.1101, 0.8929]]}, "definitions": "The barrier for holes is the channel's valence edge less the insulator's, and that for electrons is the insulator's conduction edge less the channel's. By our own rule, the glass's valence edge passes over one filled level for every 20 anions, which in oxides usually puts it 0.2 to 0.7 eV under the highest, and with nitrogen can put it further. Its conduction edge passes over up to as many empty levels that are spread over fewer than ten atoms.", "run_times": ["r²SCAN and HSE06 on the channel in our DFT code, 2 runs (3 to 12 atoms): 8 to 30 s each on 16 vCPUs (AMD EPYC, Intel Xeon).", "melt, quench and vibrations of the glass with PET-MAD, 6 runs (104 atoms): 2,170 to 2,314 s each on 4 vCPUs (AMD EPYC).", "r²SCAN relaxation of the glass in our DFT code, 6 runs (104 atoms): 270 to 651 s each on 16 vCPUs (AMD EPYC, Intel Xeon).", "levels of the glass in our DFT code, once with HSE06 and twice with dielectric-dependent PBE0, 6 runs (104 atoms): 491 to 787 s each on 16 vCPUs (AMD EPYC).", "melt and quench of the film with PET-MAD, 16 runs (124 atoms): 1,857 to 2,975 s each on 4 vCPUs (AMD EPYC).", "relaxation of the sheet on the film with PET-MAD and D3, 16 runs (160 atoms): 439 to 855 s each on 4 vCPUs (AMD EPYC).", "r²SCAN+rVV10 relaxation of the stack in our DFT code, 16 runs (160 atoms): 104 to 198 s each on 16 vCPUs (AMD EPYC, Intel Xeon)."]}